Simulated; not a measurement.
{"formula": "RbMnScS3", "space_group": "Cmcm", "property": "altermagnetism and spin splitting", "method": {"name": "r²SCAN", "program": "dft", "known_error": "Its classing of a given order agreed with a second analysis for all 137 antiferromagnets in our tests, so it is as sure as the calculated order and structure."}, "notes": ["In the calculated order, spins are opposed in all of the Mn–Mn pairs at 3.86 Å and in none at 5.22 Å. The real crystal's pattern can be another.", "The remaining notes are on the crystal's structure and ground state.", "r²SCAN can choose the wrong magnetic order, or give one to a crystal that really has none."], "caution": "The crystal's structure or ground state is in some doubt; see the notes after the results.", "structure": {"cell": {"a": 3.856, "b": 14.791, "c": 10.185}, "sites": [["Rb", "4c", 0, 0.2603, 0.25], ["Mn", "4c", 0, 0.5387, 0.25], ["Sc", "4a", 0, 0, 0], ["S", "4c", 0, 0.9456, 0.25], ["S", "8f", 0, 0.385, 0.5503]], "relaxed_in": "r²SCAN", "starting_structure": "a calculated one from the Alexandria database"}, "values": {"is_altermagnet": false, "largest_spin_moment_within_a_sphere_μB": 3.91}, "ground_state": {"method": "r²SCAN", "program": "dft", "energy_above_hull_meV_per_atom": 17, "magnetic_order": "antiferromagnetic"}, "notes_on_the_results": {"notes": ["It isn't an altermagnet, since a translation takes one spin's atoms to the other's, which makes the two spins' bands the same at every k-point. None of the orders that were searched is one.", "The remaining notes are on the crystal's structure and ground state.", "Without a U, the gap in r²SCAN of a compound with moments on an open d shell can be several times too narrow."]}}